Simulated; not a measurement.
{"film": "Mo", "face": "Mo(111)", "precursor": "MoH2Cp2", "co_reactants": ["O2"], "abbreviations": {"CpH": "cyclopentadiene, C5H6", "Cp": "cyclopentadienyl, C5H5"}, "about": "A calculated cycle of thermal atomic layer deposition (ALD), in growth on one face of the film itself, so it says nothing of nucleation on another material. Its values are calculated, and use a measurement only where they say so. The precursor and the process may never have been tried, and volatility wasn't calculated. * marks an adsorbed species, (g) a gas and (s) a solid. Formulas show which atoms are joined, and no multiple bonds.", "caveat": "In rev-vdW-DF2's tests of this slab with Cl, CO and an adatom, a finer k-mesh than the energies' moved an energy of adsorption by up to 0.03 eV (1.5%), a wider cell (where the site was the same) by 0.010 eV (0.6%), and more held layers by 0.06 eV (3.7%), where the percentages are of those energies' mean size.", "series": ["Thermal ALD on Mo(111) with O2, in which the metal's precursor changes", "Thermal ALD on Mo(111) from MoH2Cp2, in which the co-reactant changes", "Thermal ALD from MoH2Cp2 and O2, in which the film or its face changes"], "conditions": "MoH2Cp2 at 10 Pa for 2 s, then O2 at 100 Pa for 10 s, each followed by 5 s in vacuum.", "method": {"slab": "The slab was cut from the crystal at rev-vdW-DF2's lattice (a = 3.149 Å), and is 9.7 Å thick, with its lowest 50% of atoms held. In rev-vdW-DF2 its surface energy is 8% above that of the lowest face that was tried, (110).", "dft": "Plane-wave PAW DFT in our DFT code. Each adsorbed fragment and each step was calculated alone on a slab about 11 to 14 Å wide. Learned potentials proposed poses and paths, and rev-vdW-DF2 gave the structures and the adsorbates' harmonic vibrations. r²SCAN+rVV10, optB88-vdW and RPBE are single points on those. optB88-vdW is close kin to rev-vdW-DF2, so their agreement shows little. RPBE has no dispersion, and can leave a molecule unbound on those structures, which acts as a false barrier to its landing, so its kinetics means little for bulky precursors.", "network": "The steps were listed by rule: the loss of each ligand, the scissions of small fragments, chosen transfers of H and of ligands, and the ways to volatile products. A step outside that list may be faster. A metal complex or silane that any of our cycles doses is taken only in the pose in which it lands, even where a step makes it on the face. Some have a form that is lower by 0.2 to about 2 eV, so such a step can be far too slow. A larger ligand breaks down only by the one or two routes that a rough search with the learned potential PET-MAD found easiest, and takes H in one order. That choice matters: for one Ru precursor, adding other cycles' carbon fragments cut the growth 7 to 600 times, and the precursor's own deposition thousands of times.", "rates": "Harmonic transition-state theory, on the adsorbates' own modes less a saddle's lowest, with those under 50 cm⁻¹ raised to that, and ideal gases with their full entropy. There's no tunnelling, and equivalent paths count once. Diffusion and a molecule's landing in its adsorbed state are assumed to have no barrier. An atom joins or leaves a solid, with no barrier, as a bare adatom. On a flat face a lone one usually lies well above the solid, so the last ligand may leave more easily at a real step or island. A metal atom can also do so with one of the face's O, as at a kink, and in a further run with one halogen. Either can give etching, which may or may not be real. Where DFT's layers of a compound film's own elements, or of Al or Zn, gather into islands, atoms also pass straight between those and the solids, which can speed etching as well as growth, though a step's values are a lone adatom's. Other atoms first have to leave theirs.", "simulation": "Our own mean-field rate equations, with 15 sites a nm² and nothing fitted to measurements, ran from the clean face for up to 100 cycles. Residues can go on building up for thousands, so even a growth that isn't marked as still changing may later fall, or stop. By-products never return, one with a metal, Si or B but no C or H leaves no faster than its vapour pressure in that functional allows (where it isn't also a reactant, and the calculated solids and 100 Pa of O2 can make it up; RPBE's is often many powers of ten above the others', and can give false etching), and the face keeps its structure. In a cycle, residues stay on top and block the face, and a solid that their chemical potentials favour is only noted. The precursor was also run by itself, on the steps that all its cycles on this face share, and once more with its metal's carbides, nitrides, oxides and phosphides free to grow and one atomic layer of the film within reach. Any carbon of its own can also become graphite, with no barrier, in a third such run, and in no other. In those three its own O, and its N except on a nitride, are crowded as its other fragments are. No other solid has a surface of its own, so the model can miss the growth of an oxide that ends a real window. The cycles ended sooner only where they repeated exactly, or were very slow to integrate. Any others are marked as still changing if their deposit varied by over 5% plus 0.005 atoms a nm² in the last 30, unless they swing. A swing's mean can depend on the time steps. Bare foreign adatoms that are under 1e-20 a site name no solid, unless the face also holds islands of them, or bare carbon chains.", "crowding": "A fragment's binding weakens as in DFT's layers of it, or of one with the same two or more atoms other than H, and steeply beyond the densest, which a small cell can make too sharp for a large ligand. Any other, and NH3, is raised by the layer's spreading pressure times its van der Waals footprint, and if it's volatile by at most its binding. Any attraction in DFT's layers is left out, unless single atoms gather into islands. A gas with a calculated vapour pressure counts as volatile above 1e-4 Pa, a sharp switch that can itself start or stop the growth. Only this cycle's own layers lend their curves, so another cycle on this face may crowd the same fragment differently. A molecule that may lie on top of the layer takes almost no room, so one that evaporates slowly can pile up past a layer. A metal complex's saddle is raised as its reactants are, and any other by the mean of its two sides. There are no hydrogen bonds between unlike species, so NH3 and H2O are hindered too much. In 5678 of our rev-vdW-DF2 calculations of a fragment or a saddle in a layer of another, made after this rule was chosen, the mean rise was 0.52 eV, and 0.80 eV by this rule, whose mean error was 0.50 eV (77% of the rises' mean size). 40% of those layers were of O, CO, Cl or F, and 75% on pure metals. A full layer can jam, since a step's products need their whole size in it, which can give a false lack of growth. Growth can be very sensitive to those sizes: making one residue 7% smaller cut one cycle's a hundredfold, and giving fragments that differ only in H their own sizes, in place of one, moved some onsets by over 200 K, in several functionals alike. The model also assumes that H crowds only H, that bare metal atoms crowd only each other, that a co-reactant's own O, N, halogen, Si, B, Al or Zn species crowd only each other (but for O beside a halide or oxide precursor), and that all the rest crowd each other. In DFT's layers those groups do crowd each other. The assumption stands in for a real layer's defects and for reactions on top of it, so the groups' amounts can add up to more than a real face holds. One further run has a single group. Where a layer was calculated in two cells, and its lone fragment binds more strongly in the wider one than in the narrower, that gain is left out, as is any smaller repulsion. Here an adsorbed metal atom with two or more O and nothing else is crowded as those O are, since by its footprint it would take the place of a layer of O. DFT's few cells of such oxides among O crowd them less than that, so their escape may be underestimated."}, "checks_against_measurements": ["This model missed our pass mark against published processes (70% of each outcome right, and temperatures within 50 K, better than guessing their median and 75% in order). So did an earlier version, whose cases guided its changes. It ran at its own doses, on flat faces, and is fitted to no case, but wasn't built blind to any. Growth counted, self-limited or not, at any temperature that the paper tried, unless one foreign solid stayed favoured. The figures are rev-vdW-DF2's. Its new cases are too few for a pass. Of 6 processes that grew the metal, it grew it in 3, but all of those are just old cases with one more dose. In 6 that grew an oxide or a nitride, it grew no metal, but nothing else either. For 7 precursors, its temperatures of decomposition were a mean 219 K from the published ones (42% of the absolute temperature; +162 K with its sign), or 120 K (23%; +40 K) if their carbon can become graphite, against 85 K for guessing their median. Many of the published ones are only upper bounds, and one is disputed. On the old cases, which are no test of the changes, it grew the metal in 19 of the 24 that did (RPBE in 4, and rev-vdW-DF2 in 2 if every adsorbate crowds every other), and wrongly in 3 of the 11 that didn't. It was off by 78 K (16%; +58 K) in 18 lowest reported temperatures of growth, against 47 K for guessing, and by 267 K (50%; +255 K) in 8 of decomposition, or 126 K (24%; +37 K) with graphite, against 86 K. Temperatures outside 50 to 650 °C count as those ends, and without graphite 9 of the 15 precursors didn't decompose below 650 °C. Most of the processes that grew the metal burn the ligands of Ru, Rh or Ir, and none confirms the model's growth from a chloride, or of a silicide or an aluminide.", "The model also missed our pass mark on published processes for Co, Cu, Ni, Pt, W and four nitrides, with no silicide or aluminide among them. They were listed beforehand, but the model was then changed after runs on closely related cycles, and a few weren't calculated. In rev-vdW-DF2 it grew the metal in 13 of 15 that did (7 if every adsorbate crowds every other, and 4 in RPBE), though two of those were only a Cu precursor's own decomposition. The count stayed at 13 until more of nitrogen's steps were added, which made it 14, but that came after these results had been seen, so the gain is no test. It grew the metal in just 2 of 12 more that had been set aside as poorer tests. It grew a conducting nitride in 2 of 10 that did, and only from 450 °C. Of 28 that gave an oxide, another nitride or nothing, it wrongly grew the conductor in 11 (4 with that crowding), and nothing in 14. With O₂ or O₃ as the only co-reactant, all 12 processes of Co, Cu, Ni and W really gave oxides, but it gave the metal in 7. It was off by a mean 122 K (23% of the absolute temperature; +89 K with its sign) in 11 lowest reported temperatures of growth, most of all on the nitrides, against 79 K for guessing their median. In 11 temperatures of decomposition, many only bounds and none on Cu or Ni, it was off by 264 K (51%; +264 K), or 135 K (26%; +84 K) with graphite, against 66 K. Those figures count as 650 °C the 2 that didn't grow below that, and the 7 that didn't decompose (1 with graphite).", "Against the tabulated enthalpies of 26 whole reactions of 12 precursors (halides, carbonyls and RuO₄), for each molecule of precursor, the mean absolute error was 1.57 eV (47% of the mean size) in rev-vdW-DF2, 1.59 (47%) in r²SCAN+rVV10, 1.94 (57%) in optB88-vdW and 1.76 (52%) in RPBE. Every one was too far uphill in every method, so the methods' spread doesn't show this error. VASP repeated three of them in all but RPBE, and was a further 0.05 to 0.36 eV uphill (2% to 13% of the error). In rev-vdW-DF2, 93 differences between them of over 0.3 eV (5.1 on average) were 15% off, and 95% had the right sign. So rev-vdW-DF2 missed our pass mark (0.5 eV and 15%). For 3 that burn two precursors' ligands, the mean absolute error was 5.53 eV (8.9% of the mean size) in rev-vdW-DF2, 4.46 (7.1%) in r²SCAN+rVV10, 5.67 (9.1%) in optB88-vdW and 4.88 (7.8%) in RPBE. So rev-vdW-DF2 missed our pass mark (the same).", "Against 15 barriers of small molecules on Ru, Rh, Ir and NiAl, derived from measurements (three are those of functionals that match molecular beams, one of them RPBE), the mean absolute error was 0.41 eV (46% of the mean size) in rev-vdW-DF2, 0.50 (55%) in r²SCAN+rVV10, 0.35 (39%) in optB88-vdW and 0.16 (18%) in RPBE. On average rev-vdW-DF2 put the 7 from the gas 0.56 eV (77%) too low, the 5 splittings on the surface 0.29 eV (31%) too low and the 3 recombinations 0.28 eV (22%) too high. In rev-vdW-DF2, 29 differences between them of over 0.2 eV (0.87 on average) were 58% off, and 86% had the right sign. So rev-vdW-DF2 missed our pass mark (0.2 eV and 25%, with differences under 50% off and 85% right in sign). RPBE met it. Trends between faces are barely tested. No measured case had a halogen, a precursor or a large ligand, or was on Mo or a silicide.", "Against 9 binding energies of H, O and small molecules on Ru, Rh and Ir, derived from measurements, the mean absolute error was 0.33 eV (29% of the mean size) in rev-vdW-DF2, 0.49 (43%) in r²SCAN+rVV10, 0.33 (29%) in optB88-vdW and 0.29 (25%) in RPBE. In rev-vdW-DF2, all of them were too strong. RPBE's error is mostly that of NH₃ and two alkanes, which it binds too weakly or not at all. In rev-vdW-DF2, 7 differences between them of over 0.2 eV (0.61 on average) were 25% off, and 100% had the right sign. So rev-vdW-DF2 missed our pass mark (0.2 eV and 25%, with differences under 50% off and 85% right in sign). Trends between faces are barely tested. No measured case had a halogen, a precursor or a large ligand, or was on Mo or a compound."], "this_network": {"fragments": 81, "steps": {"with a saddle": 143, "with no saddle on their lowest proposed path": 2, "with an estimated top": 5, "dropped, since a fragment of theirs falls apart by itself": 1}, "layers": 12}, "how_steps_are_given": "All are for the bare face, and count from reactants that lie apart, so crowding changes them. A rate is the constant times each reactant's coverage, and a landing's is for one site at its dose's pressure. The bonds and the prefactor are rev-vdW-DF2's, and the prefactor goes with the electronic barrier at 300 °C. The lists of fastest steps rank only scissions, chosen transfers and desorption, and not additions or most other reverse steps, which may be faster.", "cycle": {"simulation": "rev-vdW-DF2's at 350 °C", "outcome": "self-limited growth", "its last cycle's balance for each Mo atom, to two figures, without traces but with side reactions, which an endless supply of gas can make huge": "MoH2Cp2(g) + 7.6 O2(g) → Mo(s) + 5.2 CO2(g) + 4.8 CO(g) + 6 H2(g)", "route": "One closed route along that cycle's net flows, for one unit of Mo. Others run beside it, so its net reaction needn't be the balance.", "net": {"reaction": "MoH2Cp2(g) + 9 O2(g) → Mo(s) + 8 CO2(g) + 2 CO(g) + 6 H2(g)", "electronic energy, and free energy at 200, 300 and 400 °C with each gas at 1 bar, in eV": {"rev-vdW-DF2": [-34.08, -38.35, -39.09, -39.84], "r²SCAN+rVV10": [-33.15, -37.42, -38.16, -38.91], "optB88-vdW": [-34.47, -38.75, -39.48, -40.23], "RPBE": [-34.02, -38.3, -39.03, -39.79]}, "agreement": "The functionals agree on the sign at 300 °C, where they differ by up to 1.32 eV, or 3% of its mean size.", "by_other_methods": {"about": "Enthalpy at 298 K, partly from measurement. The gases and the solid's free atoms are in each method, in Gaussians, with rev-vdW-DF2's vibrations. The atoms condense by their elements' measured enthalpies of sublimation (CRC Handbook, 2000), and a compound forms from its elements in rev-vdW-DF2. It has no spin–orbit coupling, whose lowering of a heavy atom would put deposition further downhill. No rate or simulation uses it. Against the tabulated enthalpies of 12 reductions of gaseous halides and oxides by H₂, the mean absolute error was 0.46 eV (20% of the mean size) in ωB97M-V, 0.55 (23%) in ωB97M(2) and 0.35 (15%) in CCSD(T). So ωB97M-V missed our pass mark (0.5 eV and 15%). On the 26 reactions by which the slabs' methods were checked, the mean absolute error was 0.72 eV (21% of the mean size) in ωB97M-V, 0.85 (25%) in ωB97M(2) and 0.32 (9.4%) in CCSD(T). On the 3 that burn ligands, the mean absolute error was 1.68 eV (2.7% of the mean size) in ωB97M-V, 1.68 (2.7%) in ωB97M(2) and 0.32 (2.1%) in CCSD(T) (on the 1 that gave a value). No scored case had Rh or Ir.", "enthalpy_at_25_°C_eV": {"CCSD(T)": -37.53, "ωB97M-V": -37.01, "ωB97M(2)": -36.79}}}, "doses": [{"dose": "MoH2Cp2", "sum": "MoH2Cp2(g) + 2 O* → Mo(s) + 2 CO(g) + 6 H2(g) + 4 C2*", "steps": [{"step": "MoH2Cp2(g) → MoH2Cp2*", "rev-vdW-DF2": [-5.24, 0.0, 3.7, 3.7, 3.7], "r²SCAN+rVV10": [-5.76, 0.0, 3.7, 3.7, 3.7], "optB88-vdW": [-5.02, 0.0, 3.7, 3.7, 3.7], "RPBE": [-2.78, 0.0, 3.7, 3.7, 3.7]}, {"step": "MoH2Cp2* → MoHCp2* + H*", "rev-vdW-DF2": [0.04, 0.04, 12.6, 12.9, 13.1], "r²SCAN+rVV10": [-0.02, 0.01, 13.0, 13.1, 13.1], "optB88-vdW": [-0.1, 0.02, 13.0, 13.0, 13.1], "RPBE": [-0.24, 0.01, 13.0, 13.1, 13.1], "bonds_at_the_saddle": "Mo–H 2.33 Å", "log10_prefactor": 13.2}, {"step": "MoHCp2* → MoCp2* + H*", "note": "Its lowest proposed path had no saddle. Any further barrier is the height of a pose on that path over the lowest one.", "rev-vdW-DF2": [-0.16, 0.0, 13.0, 13.1, 13.1], "r²SCAN+rVV10": [-0.16, 0.0, 13.0, 13.1, 13.1], "optB88-vdW": [-0.06, 0.0, 13.0, 12.9, 12.8], "RPBE": [0.0, 0.09, 12.1, 12.1, 12.1], "log10_prefactor": 13.1}, {"step": "MoCp2* → Mo(Cp)* + (Cp)*", "rev-vdW-DF2": [-0.63, 0.53, 8.2, 9.1, 9.7], "r²SCAN+rVV10": [-0.63, 0.53, 8.3, 9.1, 9.7], "optB88-vdW": [-0.76, 0.55, 8.0, 8.8, 9.5], "RPBE": [-1.24, 0.59, 7.6, 8.6, 9.2], "bonds_at_the_saddle": "Mo–C 3.13 Å", "log10_prefactor": 13.7}, {"step": "Mo(Cp)* → Mo(cyclo[CCHCHCHCH])* + H*", "times": "2", "rev-vdW-DF2": [0.25, 1.21, 1.3, 3.3, 4.7], "r²SCAN+rVV10": [0.19, 1.29, 0.4, 2.6, 4.1], "optB88-vdW": [0.32, 1.26, 0.8, 2.8, 4.3], "RPBE": [0.67, 1.32, 0.1, 2.3, 3.9], "bonds_at_the_saddle": "C–H 1.67 Å", "log10_prefactor": 14.0}, {"step": "Mo(cyclo[CCHCHCHCH])* → Mo* + cyclo[CCHCHCHCH]*", "times": "2", "rev-vdW-DF2": [0.21, 0.76, 4.9, 6.3, 7.2], "r²SCAN+rVV10": [0.27, 0.83, 4.1, 5.6, 6.7], "optB88-vdW": [0.18, 0.75, 5.0, 6.3, 7.3], "RPBE": [0.13, 0.78, 4.6, 6.0, 7.0], "bonds_at_the_saddle": "Mo–C 2.76 Å", "log10_prefactor": 12.9}, {"step": "Mo* + (Cp)* → Mo(Cp)*", "note": "Its top is the highest of several saddles.", "rev-vdW-DF2": [-0.5, 0.66, 6.4, 7.4, 8.2], "r²SCAN+rVV10": [-0.59, 0.63, 6.6, 7.6, 8.4], "optB88-vdW": [-0.47, 0.73, 5.7, 6.8, 7.7], "RPBE": [-0.7, 0.86, 4.3, 5.7, 6.7], "bonds_at_the_saddle": "Mo–C 3.16 Å", "log10_prefactor": 13.2}, {"step": "cyclo[CCHCHCHCH]* → cyclo[CCCHCHCH]* + H*", "times": "2", "rev-vdW-DF2": [-0.74, 0.36, 10.8, 11.1, 11.4], "r²SCAN+rVV10": [-0.84, 0.35, 10.9, 11.2, 11.5], "optB88-vdW": [-0.61, 0.53, 8.9, 9.6, 10.1], "RPBE": [-0.52, 0.62, 8.0, 8.9, 9.5], "bonds_at_the_saddle": "C–H 1.45 Å", "log10_prefactor": 14.3}, {"step": "cyclo[CCCHCHCH]* → CHCHCHCC*", "times": "2", "rev-vdW-DF2": [-0.28, 0.9, 4.4, 6.0, 7.1], "r²SCAN+rVV10": [-0.32, 0.9, 4.4, 6.0, 7.1], "optB88-vdW": [-0.26, 0.94, 3.9, 5.6, 6.8], "RPBE": [-0.19, 0.99, 3.4, 5.2, 6.4], "bonds_at_the_saddle": "C–C 1.89 Å", "log10_prefactor": 13.9}, {"step": "CHCHCHCC* → CCHCHCC* + H*", "times": "2", "rev-vdW-DF2": [-0.03, 0.69, 7.7, 8.7, 9.4], "r²SCAN+rVV10": [-0.03, 0.73, 7.2, 8.3, 9.1], "optB88-vdW": [0.03, 0.77, 6.8, 8.0, 8.8], "RPBE": [0.04, 0.73, 7.3, 8.3, 9.1], "bonds_at_the_saddle": "C–H 1.63 Å", "log10_prefactor": 14.8}, {"step": "CCHCHCC* → CHCC* + CHC*", "times": "2", "rev-vdW-DF2": [-0.33, 1.19, 2.0, 4.1, 5.5], "r²SCAN+rVV10": [-0.54, 1.13, 2.6, 4.6, 6.0], "optB88-vdW": [-0.25, 1.29, 0.9, 3.1, 4.7], "RPBE": [-0.26, 1.32, 0.6, 2.9, 4.5], "bonds_at_the_saddle": "C–C 1.85 Å", "log10_prefactor": 14.5}, {"step": "CHCC* + O* → CCCHO*", "times": "2", "rev-vdW-DF2": [0.88, 1.36, -2.0, 0.5, 2.3], "r²SCAN+rVV10": [0.93, 1.48, -3.3, -0.6, 1.3], "optB88-vdW": [0.91, 1.34, -1.9, 0.6, 2.4], "RPBE": [0.79, 1.26, -1.0, 1.4, 3.0], "bonds_at_the_saddle": "C–O 1.96 Å", "log10_prefactor": 12.4}, {"step": "CCCHO* → HCO* + C2*", "times": "2", "rev-vdW-DF2": [0.1, 0.36, 9.6, 10.2, 10.6], "r²SCAN+rVV10": [0.09, 0.35, 9.6, 10.3, 10.7], "optB88-vdW": [0.09, 0.36, 9.6, 10.2, 10.6], "RPBE": [-0.03, 0.34, 9.8, 10.4, 10.8], "bonds_at_the_saddle": "C–C 2.02 Å", "log10_prefactor": 13.4}, {"step": "HCO* → CO* + H*", "times": "2", "rev-vdW-DF2": [-0.59, 0.1, 12.9, 12.9, 13.0], "r²SCAN+rVV10": [-0.62, 0.1, 12.9, 12.9, 13.0], "optB88-vdW": [-0.56, 0.15, 12.4, 12.5, 12.6], "RPBE": [-0.56, 0.12, 12.7, 12.8, 12.8], "bonds_at_the_saddle": "C–H 1.41 Å", "log10_prefactor": 13.8}, {"step": "CHC* → C2* + H*", "times": "2", "rev-vdW-DF2": [-0.3, 0.45, 9.4, 10.1, 10.6], "r²SCAN+rVV10": [-0.37, 0.44, 9.4, 10.1, 10.6], "optB88-vdW": [-0.32, 0.48, 9.1, 9.8, 10.3], "RPBE": [-0.32, 0.45, 9.3, 10.0, 10.5], "bonds_at_the_saddle": "C–H 1.50 Å", "log10_prefactor": 14.0}, {"step": "CO* → CO(g)", "times": "2", "rev-vdW-DF2": [2.03, 2.03, -5.0, -1.3, 1.3], "r²SCAN+rVV10": [2.18, 2.18, -6.6, -2.6, 0.1], "optB88-vdW": [1.92, 1.92, -3.8, -0.3, 2.1], "RPBE": [1.42, 1.42, 1.5, 4.0, 5.8], "log10_prefactor": 16.6}, {"step": "2 H* → H2*", "times": "6", "rev-vdW-DF2": [0.9, 1.0, 2.9, 4.7, 6.0], "r²SCAN+rVV10": [1.05, 1.12, 1.6, 3.7, 5.1], "optB88-vdW": [0.91, 1.03, 2.6, 4.5, 5.8], "RPBE": [0.9, 1.0, 2.9, 4.7, 6.0], "bonds_at_the_saddle": "H–H 1.21 Å", "log10_prefactor": 13.5}, {"step": "H2* → H2(g)", "times": "6", "rev-vdW-DF2": [0.22, 0.22, 12.4, 12.7, 12.9], "r²SCAN+rVV10": [0.3, 0.3, 11.6, 12.0, 12.3], "optB88-vdW": [0.19, 0.19, 12.8, 13.0, 13.1], "RPBE": [0.03, 0.03, 13.0, 13.1, 13.1], "log10_prefactor": 14.7}, {"step": "Mo* → Mo(s)", "reaction_energy_eV": {"rev-vdW-DF2": -0.21, "r²SCAN+rVV10": -0.24, "optB88-vdW": -0.19, "RPBE": -0.17}}]}, {"dose": "O2", "sum": "9 O2(g) + 4 C2* → 8 CO2(g) + 2 O*", "steps": [{"step": "O2(g) → 2 O*", "times": "9", "note": "No minimum was found for O2*, whose pieces stand for it.", "rev-vdW-DF2": [-7.51, 0.0, 5.2, 5.1, 5.1], "r²SCAN+rVV10": [-7.72, 0.0, 5.2, 5.1, 5.1], "optB88-vdW": [-7.55, 0.0, 5.2, 5.1, 5.1], "RPBE": [-6.36, 0.0, 5.2, 5.1, 5.1]}, {"step": "C2* + O* → CCO*", "times": "4", "rev-vdW-DF2": [1.1, 1.76, -5.7, -2.5, -0.2], "r²SCAN+rVV10": [1.18, 1.82, -6.4, -3.0, -0.7], "optB88-vdW": [1.12, 1.76, -5.7, -2.5, -0.2], "RPBE": [0.87, 1.62, -4.3, -1.2, 0.9], "bonds_at_the_saddle": "C–O 1.70 Å", "log10_prefactor": 13.0}, {"step": "CCO* → CO* + C*", "times": "4", "rev-vdW-DF2": [0.58, 0.72, 5.8, 7.1, 8.0], "r²SCAN+rVV10": [0.63, 0.75, 5.5, 6.9, 7.8], "optB88-vdW": [0.54, 0.69, 6.2, 7.4, 8.3], "RPBE": [0.52, 0.65, 6.6, 7.7, 8.6], "bonds_at_the_saddle": "C–C 2.15 Å", "log10_prefactor": 13.5}, {"step": "C* + O* → CO*", "times": "4", "rev-vdW-DF2": [0.9, 1.55, -2.9, -0.1, 1.9], "r²SCAN+rVV10": [0.99, 1.65, -4.0, -1.0, 1.2], "optB88-vdW": [0.9, 1.55, -3.0, -0.1, 1.9], "RPBE": [0.62, 1.44, -1.8, 0.8, 2.7], "bonds_at_the_saddle": "C–O 1.76 Å", "log10_prefactor": 13.5}, {"step": "CO* + O* → CO2*", "times": "8", "rev-vdW-DF2": [0.59, 1.16, 0.4, 2.6, 4.1], "r²SCAN+rVV10": [0.58, 1.12, 0.9, 2.9, 4.4], "optB88-vdW": [0.52, 1.18, 0.2, 2.4, 4.0], "RPBE": [0.25, 1.17, 0.3, 2.5, 4.0], "bonds_at_the_saddle": "O–C 1.57 Å", "log10_prefactor": 12.8}, {"step": "CO2* → CO2(g)", "times": "8", "rev-vdW-DF2": [2.0, 2.0, -4.9, -1.3, 1.3], "r²SCAN+rVV10": [2.23, 2.23, -7.4, -3.3, -0.4], "optB88-vdW": [2.03, 2.03, -5.2, -1.5, 1.1], "RPBE": [1.29, 1.29, 2.6, 5.0, 6.6], "log10_prefactor": 16.4}]}]}, "competing_reactions": {"fastest_steps_of_each_reactant_and_ligand": {"MoH2Cp2*": [{"step": "MoH2Cp2* → MoHCp2* + H*", "values": "as above"}, {"step": "MoH2Cp2* → MoH2(cyclo[CCHCHCHCH])(Cp)* + H*", "note": "Its top isn't a converged saddle, but is held where a learned potential's was. In DFT further bonds parted beyond its top.", "rev-vdW-DF2": [-0.31, 1.2, 3.4, 4.9], "r²SCAN+rVV10": [-0.39, 1.31, 0.6, 2.8, 4.4], "optB88-vdW": [-0.38, 1.24, 1.4, 3.5, 5.0], "RPBE": [-0.44, 1.16, 2.2, 4.2, 5.6], "log10_prefactor": 14.4}, {"step": "MoH2Cp2* + O* → MoH2(cyclo[CCHCHCHCH])(Cp)* + OH*", "note": "In DFT further bonds parted beyond its top.", "rev-vdW-DF2": [0.31, 1.28, 0.7, 2.8, 4.4], "r²SCAN+rVV10": [0.25, 1.0, 3.1, 4.5], "optB88-vdW": [0.22, 1.31, 0.3, 2.5, 4.1], "RPBE": [-0.04, 1.22, 1.2, 3.3, 4.7], "bonds_at_the_saddle": "C–H 1.42 Å, H–O 1.24 Å", "log10_prefactor": 14.1}, {"step": "MoH2Cp2* → MoH2Cp2(g)", "rev-vdW-DF2": [5.24, 5.24, -39.3, -29.4, -22.4], "r²SCAN+rVV10": [5.76, 5.76, -44.9, -34.0, -26.3], "optB88-vdW": [5.02, 5.02, -36.9, -27.4, -20.7], "RPBE": [2.78, 2.78, -13.1, -7.7, -4.0], "log10_prefactor": 16.7}], "(Cp)*": [{"step": "(Cp)* → cyclo[CCHCHCHCH]* + H*", "rev-vdW-DF2": [-0.03, 0.94, 4.0, 5.5, 6.6], "r²SCAN+rVV10": [-0.14, 0.99, 3.5, 5.1, 6.2], "optB88-vdW": [0.03, 1.03, 3.1, 4.8, 5.9], "RPBE": [0.1, 1.05, 2.9, 4.6, 5.8], "bonds_at_the_saddle": "C–H 1.58 Å", "log10_prefactor": 13.8}, {"step": "(Cp)* + O* → cyclo[CCHCHCHCH]* + OH*", "rev-vdW-DF2": [0.58, 1.31, 0.0, 2.2, 3.8], "r²SCAN+rVV10": [0.5, 1.4, -0.9, 1.4, 3.1], "optB88-vdW": [0.63, 1.34, -0.4, 1.9, 3.5], "RPBE": [0.5, 1.12, 2.0, 3.9, 5.2], "bonds_at_the_saddle": "C–H 1.41 Å, H–O 1.23 Å", "log10_prefactor": 13.7}]}, "the_precursor_alone": {"gases_given_off_less_taken_up_per_nm2": {"H2(g)": 8.7, "MoH2Cp2(g)": -1.5, "CpH(g)": 0.09}, "left_on_each_nm2": {"C2*": 7.2, "Mo*": 0.97}, "one_of_its_routes": "MoH2Cp2(g) → Mo(s) + 6 H2(g) + 5 C2*", "steps": [{"step": "MoH2Cp2(g) → MoH2Cp2*", "values": "as above"}, {"step": "MoH2Cp2* → MoHCp2* + H*", "values": "as above"}, {"step": "MoHCp2* → MoCp2* + H*", "values": "as above"}, {"step": "MoCp2* → Mo(Cp)* + (Cp)*", "values": "as above"}, {"step": "Mo(Cp)* → Mo(cyclo[CCHCHCHCH])* + H*", "values": "as above"}, {"step": "Mo(cyclo[CCHCHCHCH])* → Mo* + cyclo[CCHCHCHCH]*", "values": "as above"}, {"step": "(Cp)* → cyclo[CCHCHCHCH]* + H*", "values": "as above"}, {"step": "cyclo[CCHCHCHCH]* → cyclo[CCCHCHCH]* + H*", "times": "2", "values": "as above"}, {"step": "cyclo[CCCHCHCH]* → CHCHCHCC*", "times": "2", "values": "as above"}, {"step": "CHCHCHCC* → CCHCHCC* + H*", "times": "2", "values": "as above"}, {"step": "CCHCHCC* → CHCC* + CHC*", "times": "2", "values": "as above"}, {"step": "CHCC* → CCC* + H*", "times": "2", "rev-vdW-DF2": [0.58, 1.24, 0.6, 2.7, 4.2], "r²SCAN+rVV10": [0.55, 0.6, 2.7, 4.2], "optB88-vdW": [0.56, 1.3, -0.1, 2.2, 3.7], "RPBE": [0.61, 1.38, -0.8, 1.5, 3.2], "bonds_at_the_saddle": "C–H 1.56 Å", "log10_prefactor": 13.6}, {"step": "CCC* → C2* + C*", "times": "2", "rev-vdW-DF2": [-1.1, 0.71, 5.5, 6.8, 7.7], "r²SCAN+rVV10": [-1.14, 0.76, 5.0, 6.4, 7.4], "optB88-vdW": [-1.02, 0.68, 5.9, 7.1, 8.0], "RPBE": [-1.04, 0.64, 6.3, 7.4, 8.2], "bonds_at_the_saddle": "C–C 1.97 Å", "log10_prefactor": 13.1}, {"step": "CHC* → C2* + H*", "times": "2", "values": "as above"}, {"step": "2 C* → C2*", "rev-vdW-DF2": [-0.78, 1.27, -0.8, 1.6, 3.3], "r²SCAN+rVV10": [-0.82, 1.28, -0.8, 1.6, 3.2], "optB88-vdW": [-0.76, 1.18, 0.2, 2.4, 4.0], "RPBE": [-0.76, 1.16, 0.5, 2.6, 4.2], "bonds_at_the_saddle": "C–C 3.21 Å", "log10_prefactor": 12.8}, {"step": "2 H* → H2*", "times": "6", "values": "as above"}, {"step": "H2* → H2(g)", "times": "6", "values": "as above"}, {"step": "Mo* → Mo(s)", "values": "as above"}]}, "by_thermodynamics": {"about": "Each reactant's most favourable overall reaction by itself or with the film, whatever its rate, among the calculated solids and this network's gases, by rev-vdW-DF2's free energy at 300 °C.", "MoH2Cp2": {"reaction": "19 Mo(s) + MoH2Cp2(g) → 10 Mo2C(s) + 6 H2(g)", "electronic energy, and free energy at 200, 300 and 400 °C with each gas at 1 bar, in eV": {"rev-vdW-DF2": [-7.08, -11.15, -11.71, -12.3], "r²SCAN+rVV10": [-6.01, -10.07, -10.64, -11.23], "optB88-vdW": [-6.64, -10.7, -11.27, -11.86], "RPBE": [-4.25, -8.32, -8.88, -9.47]}, "agreement": "The functionals agree on the sign at 300 °C, where they differ by up to 2.83 eV, or 27% of its mean size."}, "O2": {"reaction": "Mo(s) + O2(g) → MoO2(s)", "electronic energy, and free energy at 200, 300 and 400 °C with each gas at 1 bar, in eV": {"rev-vdW-DF2": [-6.27, -5.32, -5.13, -4.94], "r²SCAN+rVV10": [-6.48, -5.53, -5.34, -5.15], "optB88-vdW": [-6.56, -5.61, -5.42, -5.23], "RPBE": [-5.19, -4.23, -4.04, -3.86]}, "agreement": "The functionals agree on the sign at 300 °C, where they differ by up to 1.38 eV, or 28% of its mean size."}}, "decomposition_in_the_gas": {"method": "Single points in Gaussian bases in our DFT code, on PBE0-D3(BJ) structures, for the single steps that a search with the learned potential OrbMol-v2 found likeliest. Saddles have transition-state theory's rates, and bonds that break without one a ceiling, from rejoining at every collision. The rates are for 10 Pa of the vapour in 100 Pa of N2, and are forward ones alone, so less is lost where the products rejoin. Surfaces, chains and routes of several steps aren't counted, and can be far faster. Against 5 measured rates of silanes' and aluminium alkyls' eliminations at high pressure, the rates were off by a mean factor of 18.1 in ωB97M-V, 19.8 in PBE0-D3(BJ) and 86.0 in r²SCAN-D4. As free-energy barriers, in ωB97M-V, 8 differences between them of over 0.2 eV (0.68 on average) were 29% off, and 100% had the right sign. So ωB97M-V missed our pass mark (tenfold, with differences under 50% off and 85% right in sign). No transition metal's rate was checked, nor the slowing at low pressure. These rates aren't in the simulation.", "MoH2Cp2": {"fastest_at_400_°C": "MoH2Cp2 → MoCp2 + H2", "doubts": ["Some of these results are doubtful; see the notes after them."], "log10 of a ceiling on the calculated channels' forward rate per second at 200, 300 and 400 °C": {"ωB97M-V": [-1.3, 1.6, 3.7], "PBE0-D3(BJ)": [-1.9, 1.2, 3.3], "r²SCAN-D4": [-2.4, 0.8, 3.0], "ωB97M(2)": [-4.0, -0.6, 1.8]}, "notes_on_the_results": {"doubts": ["The fastest channel, MoH2Cp2 → MoCp2 + H2, needs a change of spin, so its real rate may be lower by many powers of ten.", "CCSD(T)'s barrier of MoH2Cp2 → MoCp2 + H2 isn't given, as its restricted orbitals can't hold opposed spins."]}}, "O2": {"fastest_at_400_°C": "O2 → 2 O", "log10 of a ceiling on the calculated channels' forward rate per second at 200, 300 and 400 °C": {"ωB97M-V": [-48.3, -38.7, -32.0], "PBE0-D3(BJ)": [-49.1, -39.4, -32.5], "r²SCAN-D4": [-51.4, -41.2, -34.1], "ωB97M(2)": [-47.9, -38.4, -31.7], "CCSD(T)": [-45.8, -36.6, -30.2]}}}}, "simulated_growth": {"about": "Simulated every 25 °C. Growth is the metal's atoms a nm² in the last cycle, and counts from 0.15. It's unlimited, as in chemical vapour deposition, if it's over 30 or if a dose of the precursor by itself still deposits over a quarter as much after 200 to 1,900 s of it, on the shared steps, which lack any traps or routes that this cycle's add. That deposit may then still be changing, by tenfold or more. What one reactant deposits otherwise is named at about that share, and etching is a net loss of the metal. Such rates assume an endless supply of gas. Self-limited growth needn't be saturated, since the cycle may clear the residues that stop a reactant by itself. A window is where growth is self-limited, the metal's share of the deposit is within 9 at.% of the film's, the precursor doesn't go on depositing with its residues, and no foreign solid is named. One is named only if it's favoured at the end of every dose (in unlimited growth, of the precursor's), among the elements and the incomplete set of compounds, nearly all binary, that were calculated. The face also has to hold over one atom a nm² of each of its foreign elements, even if only in whole ligands, so a solid may be favoured within a window too. Of several, the one that gains most for each of its atoms is named, though another may be more stable. All four functionals put every checked deposition from a halide, a carbonyl or RuO4 too far uphill, by about half of its enthalpy's mean size, so a lack of growth, or etching, may be false even where they agree.", "doubt": "With O2 or O3 alone, all 12 checked published processes of Co, Cu, Ni and W gave oxides, which can't grow in these cycles, so the growth of metallic Mo is probably false. As the precursor lands, a ligand already lets go of much of its hold on the metal, so its binding includes that, and its first barriers aren't those of the whole molecule. Whether a search finds such a form is partly chance, and can make similar precursors' binding differ by over 2 eV. The precursor's carbon has no sink in the model's main runs, so any that stays shuts the face, and limits the growth by assumption. A lack of deposition by the precursor alone, or a window's upper end, is therefore no sign that it's stable. In the other limit, if its carbon can also become graphite with no barrier, which may be too easy, the precursor alone first goes on depositing at 125 °C in rev-vdW-DF2. Only bare C atoms and chains become graphite, so any other fragments can jam the face, and delay that by over 100 K. That rate is an upper bound, and the pressure can be several powers of ten off, so any etching, onset or end of growth there is unsure. Near or below the simulated amounts of O*, DFT's layers rebuild the face or react, so their saturation is unsure, and a real face may go on reacting. Whether rev-vdW-DF2 has a window rests on which adsorbates are assumed to crowd each other.", "rev-vdW-DF2": {"outcomes": {"50 to 275 °C": "no growth of Mo, with solid MoO2 favoured", "300 to 650 °C": "self-limited growth"}, "°C": [100, 150, 200, 250, 300], "Mo in a cycle": [0, 0, 0, 0, 2.4, 2.4, 2.5], "Mo from the precursor alone, with no sink for its carbon": [0, 0, 0, 0, 0, 0, 0], "Mo from the precursor alone, if its residues can form solids, and its carbon graphite, with no barrier": [0.029, 1.4, 15, 190, 1800, 11000, 56000], "C left in broken ligands by its first dose": [8.1, 17, 17, 16, 16, 15]}, "r²SCAN+rVV10": {"outcomes": {"50 to 250 °C": "no growth of Mo, with solid MoO2 favoured", "275 to 325 °C": "self-limited growth, with solid MoO2 favoured", "350 to 650 °C": "self-limited growth"}, "°C": [100, 150, 200, 250, 300], "Mo in a cycle": [0, 0, 0, 0, 2.3, 2.3], "Mo from the precursor alone, with no sink for its carbon": [0.024, 0, 0, 0, 0, 0, 0], "Mo from the precursor alone, if its residues can form solids, and its carbon graphite, with no barrier": [0.025, 0.84, 8.5, 110, 1000, 7100, 36000], "C left in broken ligands by its first dose": [6.3]}, "optB88-vdW": {"outcomes": {"50 to 250 °C": "no growth of Mo, with solid MoO2 favoured", "275 to 300 °C": "self-limited growth, with solid MoO2 favoured", "325 to 650 °C": "self-limited growth"}, "°C": [100, 150, 200, 250, 300], "Mo in a cycle": [0, 0, 0, 0, 2.4, 2.5, 2.5], "Mo from the precursor alone, with no sink for its carbon": [0.029, 0, 0, 0, 0, 0, 0], "Mo from the precursor alone, if its residues can form solids, and its carbon graphite, with no barrier": [0.027, 0.33, 460, 3400, 18000], "C left in broken ligands by its first dose": [5.4, 16, 18, 18, 17, 16, 16]}, "RPBE": {"outcomes": {"50 to 325 °C": "no growth of Mo, with solid Mo4O11 favoured", "350 to 650 °C": "etching"}, "°C": [100, 150, 200, 250, 300], "Mo in a cycle": [0, 0, 0, 0, 0, -0.28, -0.81], "Mo from the precursor alone, with no sink for its carbon": [0.0058, 0, 0, 0, 0, 0, 0], "Mo from the precursor alone, if its residues can form solids, and its carbon graphite, with no barrier": [0.025, 0.064, 2.1, 17, 160, 1100, 5000], "C left in broken ligands by its first dose": [8.6, 10, 16, 15, 15, 15], "at_325_°C_where_the_cycles_give_no_growth": {"left_on_each_nm2": {"Mo*": 1.3}}}, "rev-vdW-DF2, if every adsorbate crowds every other": {"50 to 100 °C": "no growth of Mo, with solid MoO2 favoured", "125 to 450 °C": "no growth of Mo, with solid C favoured", "475 °C": "no growth of Mo, with solid MoO2 favoured", "500 to 600 °C": "self-limited growth, with solid C favoured", "625 °C": "no growth of Mo, with solid MoO2 favoured", "650 °C": "etching, with solid MoO2 favoured"}}, "one_simulated_cycle": {"about": "Only the largest amounts are given.", "doses": [{"dose": "MoH2Cp2", "gases_given_off_less_taken_up": {"H2(g)": 14, "CO(g)": 12, "MoH2Cp2(g)": -2.4, "CO2(g)": 0.69}, "left_after_its_purge": {"C2*": 5.8, "MoO2*": 3.0, "O*": 1.4, "MoO3*": 1.1, "Mo*": 0.72}}, {"dose": "O2", "gases_given_off_less_taken_up": {"O2(g)": -18, "CO2(g)": 12}, "left_after_its_purge": {"O*": 12, "MoO3*": 3.2, "MoO2*": 0.95, "Mo*": 0.72}}]}, "simulated_window_up_to_400_°C": {"rev-vdW-DF2": "300 to 400 °C", "optB88-vdW": "325 to 400 °C", "RPBE": "none", "rev-vdW-DF2, if every adsorbate crowds every other": "none", "what the precursor's own deposition leaves of each window if its carbon can also become graphite with no barrier": {"rev-vdW-DF2": "none", "optB88-vdW": "none"}, "caveat": "Within rev-vdW-DF2's window, a long dose of the precursor by itself favours solid C. It might go on decomposing on that solid, which the model can't show, so a real window may end far lower.", "solids_within_a_cycle": "The model keeps such atoms on top, for another dose to remove, so a real film may be less pure, or that solid.", "self-limited growth, without the window's other conditions": {"rev-vdW-DF2": "300 to 400 °C", "optB88-vdW": "275 to 400 °C", "RPBE": "none"}}}